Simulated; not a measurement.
{"conductor": "Ir (fcc)", "boundary": "Σ9 (114)[1-10] symmetric tilt boundary", "disorientation_deg": 38.9, "series": ["The resistance of grain boundaries in Ir (fcc): symmetric tilt about [1-10]", "The resistance of grain boundaries in Ir (fcc): the misorientation of the (114) twin, on other planes through [1-10]", "The resistance of the Σ9 (114)[1-10] symmetric tilt boundary in cubic conductors"], "method": "Landauer transmission at zero bias between two semi-infinite perfect crystals, from plane-wave PAW DFT in our DFT code, in r²SCAN, PBEsol, LAK (the meta-GGA of Lebeda, Aschebrock and Kümmel) and PBEsol+SOC (with spin–orbit coupling), all on one structure. The junction's potential comes from a slab of 117 atoms, with about 15 Å or more of each crystal, k-points that span 38 Å or more, a Gaussian smearing of 0.1 eV and no search for lower electronic states. In r²SCAN, PBEsol and LAK the program then solved that slab again with Fermi–Dirac occupations at 300 K, on k-points that it chose for an error of 1% in the resistance (216 inequivalent ones in r²SCAN, where the table of runs counts the first run's). Each crystal's potential comes from a bulk run of its own. The plane waves fade out smoothly around 570 eV in r²SCAN, 330 eV in PBEsol, 570 eV in LAK and 330 eV in PBEsol+SOC. The conductance per area, G, is averaged over the electrons' energies at 300 K, with the atoms at rest, and is summed over 300 inequivalent k-points in r²SCAN, which the program refined. With G₁ and G₂ the perfect crystals' ballistic conductances, the specific resistance is 1/G − (1/G₁ + 1/G₂)/2, a formula that takes the arriving electrons' directions to be randomised. 1 fΩ m² is 10⁻¹⁵ Ω m². In PBEsol+SOC we left out the program's second self-consistent run, at 300 K and on refined k-points.", "structure_found_by": "The clean boundary is flat, ordered and at 0 K. 18,417 trials on interatomic potentials, ranked by the learned potential PET-MAD, proposed its forms. r²SCAN relaxed the best in a periodic bicrystal, whose boundaries are about 12 Å apart, and this is the lowest that ended soundly, or the simplest that ties with it. It was then set between two perfect crystals at r²SCAN's lattice, which were held at the offset of that bicrystal's grains, and r²SCAN relaxed the 23 Å between them again, in a slab with about 7 Å or more of each.", "tests": "On 15 ordered grain boundaries in 11 conductors, 25 Å of each crystal in the slab changed the resistance by at most 0.5%. Relaxing a region about 10 Å thicker around each of those boundaries changed its resistance by at most 2%. As a second code, SIESTA with TBtrans repeated 200 of our smaller ordered boundaries in PBEsol, on the same structures and by the same formula. Of those, 95 had a guest, and 183 were drawn at random. It gave no result on 2 more. Our DFT code's whole resistance differed from SIESTA's by a median 1.3%, and by at most 20%.", "lab_check": "This method missed its lab check. As a share of what measured polycrystals show for each boundary crossed, which is itself uncertain by up to twofold, the median resistance of clean coincidence boundaries was about 90% in Al, 20% in Cu and 20% in Ni. Against less certain measurements it was about 50% in Au and 80% in Mo. Aluminium's coherent twin resisted 9 times as much as in its one measurement, in each of two programs. Earlier studies by this method missed too, as real boundaries in bulk metals resisted more than the calculated ones.", "doubts": ["Some of these results are doubtful; see the notes after them."], "results": {"r²SCAN": {"specific_resistance_fOhm_m2": 0.553, "conductance_per_fOhm_m2": 0.96, "perfect_crystal's_ballistic_conductance_per_fOhm_m2": 2.05, "percent_of_channels_reflected": 53.1, "program's_estimate_of_the_k_sum's_error_in_the_conductance_percent": 0.8}, "PBEsol": {"specific_resistance_fOhm_m2": 0.547, "conductance_per_fOhm_m2": 0.9695, "perfect_crystal's_ballistic_conductance_per_fOhm_m2": 2.06, "percent_of_channels_reflected": 53.0, "program's_estimate_of_the_k_sum's_error_in_the_conductance_percent": 0.7}, "LAK": {"specific_resistance_fOhm_m2": 0.573, "conductance_per_fOhm_m2": 0.9355, "perfect_crystal's_ballistic_conductance_per_fOhm_m2": 2.02, "percent_of_channels_reflected": 53.6, "program's_estimate_of_the_k_sum's_error_in_the_conductance_percent": 0.7}, "PBEsol+SOC": {"specific_resistance_fOhm_m2": 0.584, "conductance_per_fOhm_m2": 0.9111, "perfect_crystal's_ballistic_conductance_per_fOhm_m2": 1.95, "percent_of_channels_reflected": 53.2, "program's_estimate_of_the_k_sum's_error_in_the_conductance_percent": 0.7}}, "range_across_methods_as_percent_of_their_mean": 6.6, "resistivity_that_one_such_boundary_across_a_line_every_10_nm_would_add_uOhm_cm": {"r²SCAN": 5.53, "PBEsol": 5.47, "LAK": 5.73, "PBEsol+SOC": 5.84}, "copper_calculated_likewise": {"boundary": "Σ9 (114)[1-10] symmetric tilt boundary", "specific_resistance_fOhm_m2": {"r²SCAN": 0.118, "PBEsol": 0.118, "LAK": 0.122}, "this_boundary's_over_that": {"r²SCAN": 4.7, "PBEsol": 4.6, "LAK": 4.7}}, "the_boundary": {"about": "In r²SCAN, for the clean boundary in the periodic bicrystal. A bond joins atoms within 3.28 Å. An atom is disturbed if its neighbours lie, as a root mean square, over a tenth of the shortest bond from their places in either grain.", "lattice_constants_A": [3.845, 3.845, 3.845], "energy_J_m2": 1.63, "excess_volume_A3_per_A2": 0.31, "repeat's_area_A2": 31.4, "the_boundary's_plane_is": "no mirror or glide plane", "disturbed_atoms_per_nm2": 38.3, "net_bonds_missing_per_nm2": 19.1, "shortest_distances_A": {"bicrystal": {"Ir–Ir": 2.56}, "bulk": {"Ir–Ir": 2.72}}}, "its_electrons": {"method": "r²SCAN", "percent_reflected_at_0.15_eV_below_the_Fermi_level_at_it_and_0.15_eV_above": [53, 53, 53], "least_and_most_Bader_charge_e": {"between_the_crystals": {"Ir": [-0.05, 0.04]}, "in_the_lower_crystal": {"Ir": 0.0}}}, "structure": {"repeat_in_the_plane_A": [[2.7188, 0.0, 0.0], [0.0, 11.5349, 0.0]], "lower_crystal": {"fills_the_heights_below_A": 0.013, "vectors_A": [[-2.7188, 0.0, 0.0], [0.0, -11.5349, 0.0], [1.3594, -4.4858, 0.4531]], "atoms_A": [["Ir", 2.039, 1.369, 5.677]]}, "atoms_between_A": [["Ir", 2.039, 9.061, 0.245], ["Ir", 0.68, 4.577, 0.695], ["Ir", 2.039, 0.084, 1.149], ["Ir", 0.68, 7.144, 1.604], ["Ir", 2.039, 2.651, 2.036], ["Ir", 0.68, 9.706, 2.523], ["Ir", 2.039, 5.219, 2.959], ["Ir", 0.68, 0.726, 3.399], ["Ir", 2.039, 7.79, 3.876], ["Ir", 0.68, 3.281, 4.291], ["Ir", 2.039, 10.355, 4.809], ["Ir", 0.68, 5.874, 5.217], ["Ir", 2.039, 1.359, 5.662], ["Ir", 0.68, 8.44, 6.154], ["Ir", 2.039, 3.925, 6.516], ["Ir", 0.68, 10.968, 7.08], ["Ir", 2.039, 6.536, 7.489], ["Ir", 0.68, 1.959, 7.923], ["Ir", 2.039, 9.051, 8.487], ["Ir", 0.68, 4.607, 8.673], ["Ir", 2.039, 0.09, 9.405], ["Ir", 0.68, 7.144, 9.833], ["Ir", 2.039, 2.741, 10.032], ["Ir", 0.68, 9.706, 10.752], ["Ir", 0.68, 4.873, 11.198], ["Ir", 0.68, 2.036, 12.135], ["Ir", 2.039, 6.982, 12.218], ["Ir", 2.039, 11.276, 12.426], ["Ir", 2.039, 4.308, 13.336], ["Ir", 0.68, 9.032, 13.458], ["Ir", 2.039, 1.849, 14.341], ["Ir", 0.68, 6.353, 14.531], ["Ir", 2.039, 10.809, 15.044], ["Ir", 0.68, 3.775, 15.588], ["Ir", 2.039, 8.248, 15.868], ["Ir", 0.68, 1.164, 16.488], ["Ir", 2.039, 5.706, 16.849], ["Ir", 0.68, 10.156, 17.285], ["Ir", 2.039, 3.115, 17.825], ["Ir", 0.68, 7.624, 18.182], ["Ir", 2.039, 0.541, 18.72], ["Ir", 0.68, 5.051, 19.121], ["Ir", 2.039, 9.53, 19.568], ["Ir", 0.68, 2.473, 20.065], ["Ir", 2.039, 6.972, 20.463], ["Ir", 0.68, 11.44, 20.959], ["Ir", 2.039, 4.406, 21.395], ["Ir", 0.68, 8.883, 21.845], ["Ir", 2.039, 1.832, 22.312], ["Ir", 0.68, 6.326, 22.742], ["Ir", 2.039, 10.802, 23.214]], "upper_crystal": {"fills_the_heights_above_A": 23.436, "vectors_A": [[2.7188, 0.0, 0.0], [0.0, 11.5349, 0.0], [-1.3594, 4.4858, 0.4531]], "atoms_A": [["Ir", 0.68, 10.166, 17.319]]}}, "notes_on_the_results": {"doubts": ["Few or none of the search's random starts led straight to this form, so a lower one may well exist."]}, "run_times": ["r²SCAN relaxation between two leads, in our DFT code (81 atoms): 20 s on one H200.", "r²SCAN transmission in our DFT code (117 atoms): 411 s on one H200.", "PBEsol transmission in our DFT code (117 atoms): 216 s on one H200.", "LAK transmission in our DFT code (117 atoms): 424 s on one H200.", "transmission in our DFT code, with no result as it passed its time limit: 7,204 s on one H200.", "PBEsol+SOC transmission in our DFT code (117 atoms): 4,244 s on 32 vCPUs (AMD EPYC).", "PBEsol+SOC transmission in our DFT code (117 atoms): 252 s on one H200."]}